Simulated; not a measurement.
{"formula": "AmMoN3", "space_group": "C2/c", "property": "magnetic ground state among collinear orders", "method": {"name": "r²SCAN", "program": "dft", "known_error": "On compounds of Ce, Yb and the actinides in our tests, it told rightly whether a magnet has a net moment or is an antiferromagnet in 29 of 41, and gave moments to 30 of 43 that have no magnetic order."}, "notes": ["The moments are spins alone, and a site's is that within a sphere whose radius is about 0.4 of its atom's shortest bond.", "A label such as Am1 counts that element's sites, in the structure's order.", "The values with spin–orbit coupling rest on a further run, with no atom moved and the spins started along c. All the others leave it out.", "The polarisation is averaged over about 0.1 eV.", "Rough estimates, from structures that learned potentials relaxed, put some other structures of this formula higher, and DFT didn't calculate them.", "Nearly all the compounds of Am from which the hull is built are copies of like elements' compounds, so a missing competing phase is likelier than usual.", "A partly filled 5f shell has several states in r²SCAN, and a calculation can end in one that is up to 0.1 eV per atom above the lowest, with another gap and another ranking of the magnetic orders. In our tests, r²SCAN's volumes for metals with moments on americium ran from 4 to 15% too large. In our tests against measurement, r²SCAN bound trivalent americium too weakly, by about 0.8 eV for each Am atom, and tetravalent by 0.4. So it can make americium divalent where it really isn't.", "The moments on americium are the spins alone, without the orbital moment. In trivalent americium, the usual kind, the orbital moment cancels the spin, so americium may really have no moment.", "r²SCAN can give a metal moments that are too large, or that the real one lacks, and can choose the wrong order."], "caution": "Some of these results are doubtful; see the notes after them.", "structure": {"cell": {"a": 10.618, "b": 9.721, "c": 6.249, "beta": 109.35}, "sites": [["Am", "4e", 0, 0.0897, 0.25], ["Am", "4e", 0, 0.6971, 0.25], ["Mo", "8f", 0.206, 0.4106, 0.2498], ["N", "8f", 0.1104, 0.1058, 0.6471], ["N", "8f", 0.1311, 0.2499, 0.1433], ["N", "8f", 0.1447, 0.4786, 0.4881]], "relaxed_in": "r²SCAN", "starting_structure": "a guess, made by putting other elements into another crystal's structure, with its cell estimated from like compounds, by learned potentials and a fit to DFT's volumes"}, "values": {"magnetic_order": "ferromagnetic", "kind_of_order_is_decided_in_this_method": true, "net_moment_μB_per_formula_unit": 6.0, "magnetisation_T": 0.92, "site_moments_μB": {"Am1": 5.29, "Am2": 5.62, "Mo": 0.08, "N1": -0.11, "N2": -0.09, "N3": -0.04}, "spin_polarisation_at_fermi_level_percent": 100, "whole_band_gap_of_the_insulating_spin_eV": 2.61, "with_spin_orbit": {"sizes_of_spin_moments_μB": {"Am": {"from": 5.07, "to": 5.42}}, "net_spin_moment_μB_per_formula_unit": 5.84}, "without_it_on_the_same_k_points": {"sizes_of_spin_moments_μB": {"Am": {"from": 5.29, "to": 5.62}}, "net_spin_moment_μB_per_formula_unit": 6.0}, "list_of_orders": [{"order": "parallel spins", "energy_meV_per_magnetic_atom": 0}, {"order": "spins opposed in none of the Am1–Am1 pairs at 3.58 Å, none of the Am2–Am2 pairs at 4.94 Å and half at 5.29 Å", "energy_meV_per_magnetic_atom": 16.7}, {"order": "spins opposed in none of the Am1–Am1 pairs at 3.58 Å, all of the Am2–Am2 pairs at 4.94 Å and half at 5.29 Å", "energy_meV_per_magnetic_atom": 22}, {"order": "spins opposed in all of the Am1–Am1 pairs at 3.58 Å, all of the Am2–Am2 pairs at 4.94 Å and all at 5.29 Å", "energy_meV_per_magnetic_atom": 44}]}, "ground_state": {"method": "r²SCAN", "program": "dft", "energy_above_hull_meV_per_atom": 0}, "notes_on_the_results": {"notes": ["By their coarse meshes of k-points, the list's energies can be several meV off.", "This is the lowest state found from 21 collinear starts. The list's distances and energies, per Am, are from rougher runs with fewer k-points, on the structure relaxed from parallel spins. With the two compared states relaxed and with the full k-points, the best other state of short period (spins opposed in none of the Am1–Am1 pairs at 3.58 Å, all of Am2–Am2 at 4.94 Å and half at 5.29 Å) lies 17.8 meV per Am higher. An order that turns over less often, as with two layers up and two down, or unevenly, as with one spin in four, lies closer to parallel spins, at +10.6 meV per Am with the full k-points, but isn't counted as the best other state. The list leaves out further states, from +38 up.", "It is a half-metal, with its gap in the minority spin. DFT can miss strong correlation in the 5f bands of americium, so the real states at the Fermi level may be quite different.", "Spin–orbit coupling takes the ground state's density of states at the Fermi level from 0.39 to 0.61 per eV per atom. So large a change may come from a sharp peak, and is then unreliable."]}}